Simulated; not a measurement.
{"formula": "Ni3O4", "space_group": "Cmmm", "property": "Raman spectrum", "method": {"name": "harmonic modes at Γ, from force constants by displacements in r²SCAN+U", "program": "The DFT code, with our own scripts for the modes and their symmetries", "known_error": "In our tests on 11 magnets with a gap, ten of them with a U, half of 62 measured Raman lines were met within 1.2%, and nine in ten within 3.8%."}, "notes": ["Only a few kinds of bond are examined in naming a mode's motion, so it may also stretch others.", "Scattering by magnons is left out.", "The remaining notes are on the crystal's structure and ground state.", "In our tests on oxides of divalent Mn or Ni, the gap in r²SCAN with a U was mostly too narrow, by up to 1.8 eV.", "r²SCAN+U can choose the wrong magnetic order, or give one to a crystal that really has none."], "structure": {"cell": {"a": 5.943, "b": 8.2, "c": 2.847}, "sites": [["Ni", "2a", 0, 0, 0], ["Ni", "4f", 0.25, 0.25, 0.5], ["O", "4h", 0.2067, 0, 0.5], ["O", "4i", 0, 0.2271, 0]], "relaxed_in": "r²SCAN+U (U = 2.4 eV on Ni)", "starting_structure": "a calculated one from the Materials Project"}, "values": {"lines_allowed_by_symmetry": 6, "strongest_line_cm-1": null, "strongest_line_percent_of_area": null, "strongest_line_efficiency_1e-9_per_cm_per_sr": null, "total_efficiency_1e-9_per_cm_per_sr": null, "lines": [{"frequency_cm-1": 356, "symmetry": "B1g", "kinetic_energy_and_motion": "O 100%; stretches Ni–O"}, {"frequency_cm-1": 391, "symmetry": "B3g", "kinetic_energy_and_motion": "O 100%; stretches Ni–O"}, {"frequency_cm-1": 492, "symmetry": "B2g", "kinetic_energy_and_motion": "O 100%"}, {"frequency_cm-1": 514, "symmetry": "Ag", "kinetic_energy_and_motion": "O 100%"}, {"frequency_cm-1": 581, "symmetry": "B1g", "kinetic_energy_and_motion": "O 100%; stretches Ni–O"}, {"frequency_cm-1": 592, "symmetry": "Ag", "kinetic_energy_and_motion": "O 100%"}], "optical_modes_by_where_symmetry_allows_them": {"Raman": "2Ag + 2B1g + B2g + B3g", "infrared": "3B1u + 4B2u + 4B3u", "neither Raman nor infrared": "Au"}}, "ground_state": {"method": "r²SCAN+U", "program": "dft", "energy_above_hull_meV_per_atom": 10, "magnetic_order": "antiferromagnetic"}, "notes_on_the_results": {"notes": ["The lines' areas aren't calculated. The DFT code gives a magnet's only in a GGA, and in PBEsol without a U this one has no gap, or almost none.", "A separate calculation of its harmonic spectrum, by frozen waves, found no imaginary mode at its own wavevectors."]}, "run_times": {"this_property": ["r²SCAN+U finite-difference Γ-point phonons with their ground state (14 atoms, 192 k-points, spin-polarised): 3.5 min on 16 vCPUs (AMD EPYC).", "PBEsol single point (14 atoms, 4×4×4 k-mesh, spin-polarised): 10 s on 4 vCPUs (AMD EPYC).", "Together these used 56 vCPU-minutes."]}}